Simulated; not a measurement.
{"material": "amorphous SiO₂/largely crystalline HfO₂ with an oxide layer of 75% Ac and 25% Lu", "family": "dipole layers between amorphous silica and largely crystalline hafnia", "design": {"dopant": "Ac", "codopant": "Lu", "share": 25}, "added_cations_1e14_per_cm2": {"Ac": 5.44, "Lu": 1.81}, "method": "Learned potentials made this structure. NEP89 quenched the two films, and PET-MAD relaxed them, and then, with every mass set to 25 u, melted the middle of the stack at 5000 K, held it at 3200 K for 4.5 ps, cooled it to 1400 K in 9 ps and then to 100 K, and relaxed it. r²SCAN at 500 eV (PAW, Γ point, dipole correction) then relaxed it for up to 12 steps, towards 0.12 eV/Å. Atoms tagged 0 stayed where the potentials put them, and those tagged 2 moved as one body. The undoped stacks' and crystalline oxides' values were calculated beforehand in the DFT code, with the same PAW files. A threshold shift is the vacuum step of a blank, which is the same stack with a layer of HfO₂, less this stack's.", "check_against_measurements": "This method missed its check: for six elements, differences between mean shifts were 0.32 V off, where 0.25 was allowed and predicting no change gives 0.44. That supports a large change's direction, and not its size. The other quantities are unchecked. No measured shift was compared for Ac. No measured shift was compared for Lu.", "limits": "There is no silicon channel, gate metal or fixed charge, and the layer was put at the interface by hand. The potentials have no explicit long-range electrostatics. PET-MAD's energies favour large dipoles more than r²SCAN's do, so it probably exaggerates differences between layers. The slab's free faces can set its gap. The melt's height is fixed by an assumed volume for each oxide, which the added thickness mostly repeats.", "note": "This is one small glass. Its step scatters from glass to glass by 0.6 to 1.2 V, depending on the layer, so only the mean of many is a prediction. A state's shares are as the DFT code divides it among the atoms, and another division would give other shares.", "zero_of_the_shifts": "The blank only adds HfO₂ to HfO₂, which should shift nothing, yet its vacuum step lies 0.26 ± 0.05 V from that of the stack with no layer, for an unknown cause. So the zero of these shifts is unsure by about that much, and those from the blank were mostly more negative than the measured ones.", "threshold_shift_of_all_cells_V": {"mean": -0.499, "standard_error": 0.071, "cells": 128, "mean_from_the_stack_with_no_layer": -0.234}, "r2SCAN": {"vacuum_step_hafnia_less_silica_eV": -0.883, "slab_gap_eV": 4.053, "highest_filled_state_shares": {"O": 0.89, "Si": 0.0, "Hf": 0.03, "Ac": 0.05, "Lu": 0.02}, "lowest_empty_state_shares": {"O": 0.4, "Si": 0.0, "Hf": 0.6, "Ac": 0.0, "Lu": 0.0}, "threshold_shift_V": -0.407, "largest_force_left_eV_per_angstrom": 0.049, "dopants": {"Ac": {"effective_coordination_number": 5.39, "oxygen_bond_angstrom": 2.527, "share_of_its_oxygens_on_Si": 0.41, "share_of_its_oxygens_on_Hf": 0.63}, "Lu": {"effective_coordination_number": 5.01, "oxygen_bond_angstrom": 2.176, "share_of_its_oxygens_on_Si": 0.09, "share_of_its_oxygens_on_Hf": 0.82}}, "Si_O_Si_bridges": 44, "oxygens_on_one_Si": 8, "O_O_bonds": 0}, "structure_from_the_learned_potentials": {"cell_angstrom": [10.5, 10.5, 30.0], "elements": "O Si O Si O O O Si Si Si Si O O O O O O O Si O O O O O O O O Si Si O O O Si Si Si Si O O O O O Si O Si Si O O Si O O O Si Si Si O O Si O O O O O O O O O O Si Si O O Si O O O Hf Hf O O O O Hf Hf O O Hf O O O Hf Hf O Hf O O O O O O Hf Hf Hf O Hf Hf O O O O O O O O O Hf Hf Hf O O O O Hf Hf O O O Hf O O Hf O Hf Hf O Hf O O O O Hf O O O O O O Ac O Ac O O O Ac Lu O Ac Ac Ac O O O Lu O O", "tags": "00011100100010000111001100100010110000110000111000011111110011111011111012211122112222122111112111222211121111111112222122222211112121212212222211111111111111111111", "positions_angstrom": [[5.39, 8.342, 5.917], [2.246, 3.444, 6.0], [2.34, 6.485, 7.985], [3.602, 8.794, 11.002], [8.944, 5.416, 10.61], [3.757, 7.351, 20.371], [1.194, 2.421, 5.283], [0.856, 8.887, 6.499], [8.991, 4.192, 9.552], [4.861, 2.137, 6.615], [2.404, 6.354, 6.356], [0.125, 1.775, 7.608], [9.669, 9.263, 10.318], [1.341, 10.381, 6.062], [5.27, 7.155, 8.232], [6.27, 3.005, 6.627], [5.158, 4.375, 8.475], [4.233, 3.618, 10.781], [1.813, 0.727, 11.118], [4.394, 7.123, 14.901], [3.773, 2.955, 5.708], [7.704, 4.504, 8.511], [3.569, 3.509, 13.338], [6.132, 3.949, 12.811], [3.962, 6.274, 5.987], [1.108, 8.76, 8.097], [2.62, 7.885, 10.153], [6.443, 4.4, 7.48], [5.823, 9.786, 6.53], [7.312, 9.922, 5.942], [7.536, 0.207, 10.387], [1.628, 7.661, 5.761], [7.228, 2.938, 13.481], [7.466, 1.81, 10.641], [0.986, 2.712, 8.588], [5.941, 8.342, 9.088], [6.418, 5.698, 6.488], [5.719, 9.681, 8.159], [3.185, 10.346, 10.83], [10.186, 7.529, 12.097], [4.353, 1.982, 8.166], [0.433, 1.247, 6.105], [5.031, 0.62, 6.057], [8.786, 10.09, 6.494], [9.98, 9.152, 11.924], [5.167, 8.626, 10.496], [3.8, 8.347, 12.565], [1.553, 7.498, 8.998], [9.752, 8.802, 6.231], [9.444, 0.815, 5.642], [1.853, 4.984, 5.665], [4.59, 4.21, 12.295], [10.323, 6.181, 11.163], [3.688, 6.933, 13.469], [0.808, 10.144, 11.841], [4.282, 5.795, 12.442], [3.168, 1.895, 13.57], [6.151, 2.288, 9.913], [0.121, 3.906, 9.235], [8.699, 10.322, 8.11], [7.506, 8.25, 9.408], [7.348, 1.807, 12.266], [8.687, 2.718, 10.202], [0.377, 6.723, 9.722], [1.472, 1.652, 9.794], [2.088, 3.343, 7.599], [0.622, 5.091, 11.985], [8.385, 9.623, 9.498], [4.849, 3.052, 9.357], [0.415, 2.259, 18.707], [4.408, 0.895, 13.565], [5.295, 6.881, 6.63], [7.596, 3.457, 17.208], [7.738, 0.547, 24.713], [7.41, 9.297, 22.9], [5.15, 5.825, 20.628], [5.695, 2.17, 16.627], [0.958, 7.628, 21.051], [10.179, 0.552, 24.662], [4.882, 9.303, 22.703], [4.283, 0.834, 16.933], [1.724, 7.545, 15.685], [1.048, 4.047, 23.188], [2.487, 4.046, 24.715], [4.929, 7.552, 24.662], [8.884, 5.797, 24.288], [9.382, 4.504, 19.323], [7.738, 4.047, 24.717], [2.161, 2.297, 22.901], [10.153, 2.356, 20.49], [7.434, 7.813, 19.1], [5.842, 9.164, 18.878], [8.686, 2.255, 15.939], [8.225, 2.211, 19.993], [2.488, 0.546, 24.714], [2.15, 1.776, 12.284], [7.776, 8.154, 17.254], [2.506, 9.367, 15.654], [7.41, 2.298, 22.901], [3.633, 5.796, 24.29], [3.634, 9.296, 24.288], [6.298, 4.048, 23.19], [3.882, 4.639, 19.757], [10.427, 5.822, 20.529], [10.109, 9.229, 20.516], [2.16, 9.297, 22.9], [0.812, 3.972, 21.073], [3.141, 9.812, 19.663], [6.297, 4.141, 21.016], [0.478, 0.568, 21.015], [8.33, 9.652, 19.814], [2.54, 3.311, 17.843], [5.734, 2.555, 18.721], [0.609, 9.155, 18.822], [7.383, 3.92, 19.149], [1.047, 0.547, 23.189], [8.884, 2.298, 24.29], [10.179, 4.052, 24.659], [10.133, 2.304, 22.704], [9.057, 7.248, 20.189], [7.739, 7.547, 24.714], [1.048, 7.547, 23.186], [8.884, 9.297, 24.289], [2.488, 7.546, 24.713], [10.132, 9.306, 22.703], [10.132, 5.806, 22.703], [4.771, 9.2, 20.596], [9.793, 0.611, 15.891], [5.684, 0.526, 20.922], [2.176, 7.968, 19.238], [2.16, 5.796, 22.9], [0.784, 4.177, 17.837], [6.298, 7.547, 23.189], [1.186, 5.972, 18.98], [6.297, 0.546, 23.188], [10.374, 7.936, 15.624], [7.411, 5.796, 22.902], [10.179, 7.552, 24.659], [6.226, 7.632, 21.042], [3.633, 2.296, 24.29], [4.883, 2.303, 22.706], [4.928, 4.051, 24.661], [4.929, 0.549, 24.661], [4.882, 5.806, 22.705], [2.984, 7.557, 17.476], [1.645, 5.416, 16.291], [1.671, 0.812, 16.812], [6.705, 9.299, 14.845], [3.964, 5.203, 17.256], [10.33, 3.408, 16.251], [2.131, 6.662, 13.856], [4.941, 3.764, 15.892], [6.266, 10.007, 12.815], [7.006, 0.639, 19.157], [7.342, 0.859, 17.028], [4.934, 9.082, 16.408], [0.964, 4.267, 14.104], [3.845, 2.36, 20.224], [6.454, 5.879, 18.955], [6.815, 2.011, 14.768], [2.167, 2.051, 14.826], [8.721, 9.235, 15.655], [8.689, 3.381, 14.03], [8.845, 9.611, 12.958]]}, "structure_after_r2SCAN": {"cell_angstrom": [10.5, 10.5, 30.0], "elements": "O Si O Si O O O Si Si Si Si O O O O O O O Si O O O O O O O O Si Si O O O Si Si Si Si O O O O O Si O Si Si O O Si O O O Si Si Si O O Si O O O O O O O O O O Si Si O O Si O O O Hf Hf O O O O Hf Hf O O Hf O O O Hf Hf O Hf O O O O O O Hf Hf Hf O Hf Hf O O O O O O O O O Hf Hf Hf O O O O Hf Hf O O O Hf O O Hf O Hf Hf O Hf O O O O Hf O O O O O O Ac O Ac O O O Ac Lu O Ac Ac Ac O O O Lu O O", "tags": "00011100100010000111001100100010110000110000111000011111110011111011111012211122112222122111112111222211121111111112222122222211112121212212222211111111111111111111", "positions_angstrom": [[5.39, 8.342, 5.917], [2.246, 3.444, 6.0], [2.34, 6.485, 7.985], [3.592, 8.803, 10.984], [8.932, 5.401, 10.602], [3.598, 7.569, 20.291], [1.194, 2.421, 5.283], [0.856, 8.887, 6.499], [8.996, 4.185, 9.54], [4.861, 2.137, 6.615], [2.404, 6.354, 6.356], [0.125, 1.775, 7.608], [9.661, 9.317, 10.323], [1.341, 10.381, 6.062], [5.27, 7.155, 8.232], [6.27, 3.005, 6.627], [5.158, 4.375, 8.475], [4.164, 3.635, 10.73], [1.824, 0.715, 11.092], [4.258, 7.109, 14.866], [3.773, 2.955, 5.708], [7.704, 4.504, 8.511], [3.498, 3.568, 13.258], [6.079, 4.01, 12.685], [3.962, 6.274, 5.987], [1.108, 8.76, 8.097], [2.599, 7.874, 10.166], [6.443, 4.4, 7.48], [5.823, 9.786, 6.53], [7.312, 9.922, 5.942], [7.497, 0.218, 10.358], [1.628, 7.661, 5.761], [7.179, 3.034, 13.388], [7.461, 1.824, 10.596], [0.986, 2.712, 8.588], [5.941, 8.342, 9.088], [6.418, 5.698, 6.488], [5.719, 9.681, 8.159], [3.206, 10.358, 10.767], [10.152, 7.522, 12.036], [4.353, 1.982, 8.166], [0.433, 1.247, 6.105], [5.031, 0.62, 6.057], [8.786, 10.09, 6.494], [9.995, 9.151, 11.922], [5.154, 8.618, 10.477], [3.787, 8.402, 12.547], [1.553, 7.498, 8.998], [9.752, 8.802, 6.231], [9.444, 0.815, 5.642], [1.853, 4.984, 5.665], [4.519, 4.266, 12.232], [10.325, 6.184, 11.103], [3.61, 6.964, 13.403], [0.858, 10.096, 11.813], [4.241, 5.859, 12.358], [3.093, 1.971, 13.55], [6.137, 2.316, 9.898], [0.121, 3.906, 9.235], [8.699, 10.322, 8.11], [7.511, 8.252, 9.387], [7.364, 1.876, 12.208], [8.699, 2.684, 10.119], [0.321, 6.748, 9.645], [1.47, 1.64, 9.768], [2.088, 3.343, 7.599], [0.695, 5.098, 11.836], [8.374, 9.635, 9.503], [4.827, 3.059, 9.353], [0.337, 2.434, 18.638], [4.335, 0.978, 13.596], [5.295, 6.881, 6.63], [7.513, 3.669, 17.063], [7.553, 0.767, 24.562], [7.224, 9.517, 22.749], [5.019, 6.038, 20.479], [5.563, 2.305, 16.476], [0.813, 7.839, 20.908], [9.993, 0.772, 24.512], [4.696, 9.523, 22.553], [4.153, 1.003, 16.852], [1.642, 7.634, 15.551], [0.862, 4.267, 23.038], [2.302, 4.266, 24.564], [4.743, 7.772, 24.511], [8.698, 6.017, 24.138], [9.232, 4.684, 19.233], [7.552, 4.267, 24.566], [1.975, 2.517, 22.75], [9.984, 2.586, 20.354], [7.324, 8.017, 18.949], [5.716, 9.341, 18.721], [8.577, 2.375, 15.86], [8.066, 2.415, 19.845], [2.303, 0.766, 24.564], [2.13, 1.776, 12.236], [7.756, 8.278, 17.132], [2.379, 9.468, 15.544], [7.225, 2.518, 22.751], [3.447, 6.016, 24.139], [3.448, 9.515, 24.138], [6.112, 4.268, 23.039], [3.726, 4.893, 19.626], [10.274, 6.028, 20.377], [9.982, 9.442, 20.348], [1.975, 9.517, 22.75], [0.664, 4.189, 20.944], [3.014, 9.991, 19.456], [6.15, 4.368, 20.881], [0.308, 0.781, 20.887], [8.21, 9.868, 19.646], [2.472, 3.469, 17.771], [5.592, 2.801, 18.546], [0.494, 9.343, 18.666], [7.237, 4.121, 18.979], [0.861, 0.767, 23.038], [8.698, 2.518, 24.14], [9.993, 4.272, 24.508], [9.947, 2.524, 22.554], [8.924, 7.464, 20.059], [7.553, 7.767, 24.563], [0.862, 7.767, 23.036], [8.698, 9.517, 24.138], [2.302, 7.766, 24.562], [9.946, 9.526, 22.552], [9.946, 6.026, 22.553], [4.619, 9.401, 20.434], [9.656, 0.708, 15.781], [5.509, 0.731, 20.773], [2.046, 8.117, 19.105], [1.975, 6.016, 22.749], [0.732, 4.345, 17.718], [6.112, 7.767, 23.038], [1.029, 6.169, 18.84], [6.112, 0.766, 23.037], [10.288, 7.956, 15.456], [7.225, 6.016, 22.752], [9.994, 7.772, 24.509], [6.081, 7.85, 20.905], [3.448, 2.516, 24.14], [4.697, 2.523, 22.555], [4.742, 4.271, 24.511], [4.743, 0.769, 24.51], [4.696, 6.026, 22.554], [2.872, 7.673, 17.367], [1.549, 5.528, 16.179], [1.512, 0.927, 16.77], [6.619, 9.34, 14.757], [3.953, 5.377, 17.09], [10.259, 3.464, 16.199], [2.032, 6.755, 13.709], [4.84, 3.879, 15.69], [6.189, 10.124, 12.77], [6.855, 0.841, 19.036], [7.223, 1.064, 16.943], [4.783, 9.234, 16.309], [0.845, 4.322, 14.034], [3.653, 2.589, 20.028], [6.311, 6.083, 18.798], [6.74, 2.104, 14.651], [2.05, 2.166, 14.756], [8.677, 9.297, 15.453], [8.62, 3.516, 13.941], [8.878, 9.619, 12.972]]}, "run_times": ["melt and quench of 2 cells with the learned potential PET-MAD, 64 runs (164 atoms): 3,224 to 7,169 s each on 4 vCPUs (AMD EPYC, Intel Xeon).", "r²SCAN relaxation, 128 runs (164 atoms): 343 to 2,541 s each on 16 vCPUs (AMD EPYC, Intel Xeon).", "HSE06 single point, 4 runs (164 atoms): 760 to 2,092 s each on 16 vCPUs (AMD EPYC, Intel Xeon)."]}